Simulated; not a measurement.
{"formula": "Li5WBr8", "space_group": "Cmmm", "property": "refractive index and optical absorption", "method": {"name": "r²SCAN+U by independent particles, moved to HSE06's gap, without excitons, local fields, phonons or spin–orbit coupling", "program": "dft", "known_error": "We have no test on magnets, and in our tests on 54 other crystals with direct gaps over 1.2 eV, it missed the refractive index measured below the gap by 3% on average."}, "notes": ["In a magnet one shift for all transitions is crude, and those within an ion's own shell, which colour many such crystals, are missing. If p, d or f levels of W form a band edge, spin–orbit coupling mixes them, which can brighten a weak or forbidden transition, though not one that parity forbids, and can shrink the spread between polarisations.", "Spin–orbit coupling, which is left out, may change the gap and this spectrum.", "The onsets share the error of HSE06's gap. In our one test on a magnet of a 4d or 5d metal HSE06's gap was about 2 eV wider than the measured one, and in 44 magnetic insulators of 3d metals it missed by 0.7 eV on average.", "The remaining notes are on the crystal's structure and ground state.", "The gap in r²SCAN+U may be too narrow, but a U on Mo or W can also open a gap in a crystal that is really a metal.", "The magnetic orders were compared without spin–orbit coupling, which is strong on W, and can change which is lowest.", "r²SCAN+U can choose the wrong magnetic order, or give one to a crystal that really has none."], "caution": "Some of these results are doubtful; see the notes after them.", "values": {"refractive_index_at_long_wavelengths": 1.98, "electronic_permittivity": 3.93, "refractive_index_at_589_nm": 2.05, "refractive_index_at_589_nm_by_polarisation": {"along a": 2.05, "along b": 2.05, "along c": 2.06}, "birefringence_at_long_wavelengths": 0.012, "birefringence_at_589_nm": 0.014, "abbe_number": 20, "onset_of_direct_absorption_at_1_per_μm_eV": 3.37, "onset_above_band_gap_eV": 0.02, "onset_of_direct_absorption_at_10_per_μm_eV": 4.22, "direct_absorption_at_589_nm_per_μm": 0, "efficiency_of_an_ideal_solar_cell_0.5_μm_thick_by_direct_absorption_percent": 1.1}, "structure": {"cell": {"a": 7.791, "b": 10.944, "c": 7.785}, "sites": [["Li", "2a", 0, 0, 0], ["Li", "8m", 0.25, 0.25, 0.2309], ["W", "2d", 0, 0, 0.5], ["Br", "4i", 0, 0.2484, 0], ["Br", "4j", 0, 0.2403, 0.5], ["Br", "8o", 0.2378, 0, 0.2607]], "relaxed_in": "r²SCAN+U (U = 3 eV on W)", "starting_structure": "a guess, made by putting other elements into a structure that a learned potential had relaxed, and scaling its cell"}, "ground_state": {"method": "r²SCAN+U", "program": "dft", "energy_above_hull_meV_per_atom": 0, "magnetic_order": "antiferromagnetic"}, "notes_on_the_results": {"notes": ["Every transition is moved down by 0.82 eV, which makes the least direct gap 3.35 eV, as in HSE06. That is also its band gap.", "The transition across r²SCAN+U's least direct gap is forbidden or nearly so: its Kane energy 2|p|²/m is under 0.01 eV. The first transition at that point whose mean Kane energy is 1 eV or more lies 0.98 eV higher.", "Some polarisation reaches 1 per μm at 3.35 eV, but from 3.46 to 3.64 eV none does, and only at 3.69 eV do they all. By axis, it is first reached at 3.37 eV along a, 3.36 eV along b and 3.67 eV along c. In between, the strongest absorption falls back to 0.36 per μm, at 3.49 eV.", "Up to 10 eV, the mean ε₂, smoothed by 0.1 eV, has peaks of 3.7 at 5.3 eV, 6.2 at 7.8 eV and 6.0 at 9.1 eV.", "The order of its spins splits polarisations that the given structure makes alike, so the spread of the onsets is unsure, and the birefringence may owe something to that order.", "A weaker band lies below the main absorption, and the onset at 1 per μm may be either's."]}, "run_times": {"this_property": ["HSE06 single point with band energies (28 atoms, 12 k-points, bands at 5 k-points, spin-polarised): 80 s on 32 vCPUs (Intel Xeon).", "PBEsol+U single point (28 atoms, 9 k-points, spin-polarised): 20 s on 4 vCPUs (Intel Xeon).", "HSE06 single point (28 atoms, 12 k-points, spin-polarised): 39 s on 32 vCPUs (Intel Xeon).", "r²SCAN+U single point with independent-particle optics (28 atoms, 64 k-points, 32-point k-mesh for the optics, 217 bands, k·p interpolation between the k-points, spin-polarised): 1.7 min on 16 vCPUs (Intel Xeon).", "r²SCAN+U single point with independent-particle optics (28 atoms, 64 k-points, 1 k-point for the optics, 72 empty bands, spin-polarised): 99 s on 16 vCPUs (Intel Xeon).", "Together these used 2.0 vCPU-hours."]}}